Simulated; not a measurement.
{"material": "amorphous Zr₀.₇Mg₀.₃O₁.₇ on monolayer WS₂", "family": "amorphous insulators on monolayer channels", "design": {"channel": "WS2", "host": "Zr", "guest": "Mg", "share": 0.3, "nitrogen": 0}, "what": "one periodic stack of amorphous Zr₀.₇Mg₀.₃O₁.₇ and monolayer WS₂, with two interfaces", "formula": "Mg13W12Zr30H8O77S24", "method": "A stack is periodic, with one perfect trigonal prismatic sheet of 12 formula units between the two faces of a film of the insulator. The film was melted and quenched alone by the learned potential PET-MAD, with every mass set to 25 u, and four hydrogens on each face, which extra anions balance (two H₂O in an oxide). Restraints kept it within 21 Å, the anions apart, and each hydrogen on an anion near its face. That potential, with D3's dispersion, laid the sheet on the film and set the stack's height. Then r²SCAN+rVV10 relaxed its atoms for up to about eight steps at Γ, and r²SCAN at one other k-point lined up the sheet and the film's middle by the potentials at their atoms. The insulator's edges are medians over 6 cells of the glass alone, which PET-MAD quenched and r²SCAN relaxed. They are from PBE0 with 1/ε∞ of exact exchange, in one snapshot of PET-MAD's zero-point and 300 K vibrations. The sheet is cut from the 2H crystal, as r²SCAN+rVV10 relaxes that. Its edges are the free sheet's in HSE06, each moved as spin–orbit coupling moves r²SCAN's. The code is our DFT code, but for the crystal, the spin–orbit shifts and the glass's ε∞, which are VASP's.", "check_against_measurements": {"summary": "This method failed its check, against 20 barriers for holes by photoemission on MoS₂ and WS₂ of one or more layers. A change of insulator was 1.31 eV off (root mean square), where 0.5 was allowed and predicting no change gives 1.28. The values were 1.0 eV off, and the worst, one each of TiO₂ and ZnO, 2.5 eV. Three changes of channel on silica were 0.95 eV off, against 0.57. Six conduction edges by internal photoemission were from 0.4 eV too low to 1.4 eV too high. These figures are from before hydrogen was tethered to the anions in the melt. The channel's gap, which the barrier for electrons subtracts, is unchecked, as are the density, the permittivity and the bonds.", "properties": {}}, "caveats": ["The barriers rest on the dipoles of the film's faces, which the potential and the assumed amount of hydrogen set, and the standard errors leave that out. The potential feels no long-range field, and nothing keeps a film unpolarised. So a stack's barriers are for the film's middle, between faces whose own can differ by 2 eV. An insulator that is grown on a sheet may meet it quite differently, and its screening of the sheet's gap isn't included.", "A stack has a gap if r²SCAN gives it over 0.3 eV at its one k-point. The others are averaged in, and the mean is unsound if they are the majority.", "By our own rule, a cell is partly crystallised if its cations' strongest Bragg peak is over half a perfect crystal's. Glassy ones have 0.15 to 0.4 of it, and some lie between.", "The hybrid's gaps of these glasses can miss those of real films by about 2 eV either way. Silica's is 9.9 eV against a measured 8.9 (Afanas'ev and Stesmans, 2000).", "The quick quench leaves defects in some films, such as molecules of water, or silicon with under four anions."], "against_photoemission": "This very pair wasn't compared. In the check's ZrO₂ on monolayer WS₂, the barrier for holes is 0.57 eV below one group's measured value. This design may miss by another amount.", "this_stack": {"electron_barrier_ev": 1.543, "hole_barrier_ev": 2.085, "r2scan_gap_at_one_k_point_ev": 2.453}, "mean_of_all_stacks": {"electron_barrier_ev": 2.061, "hole_barrier_ev": 1.567, "percent_with_a_gap": 100.0}, "partly_crystallised": false, "strongest_bragg_peak_of_the_cations": 0.225, "closest_pair_across_without_hydrogen": {"atoms": "S–O", "angstrom": 2.97}, "hydrogens_on_no_anion": 0, "oxygens_with_two_or_more_hydrogens": 0, "quench_ps": 15.0, "structure_from_learned_potential": {"lattice_angstrom": [[10.97, 0.0, 0.0], [-5.485, 9.5, 0.0], [0.0, 0.0, 24.875]], "sites_fractional": [["W", 0.1697, 0.6429, 0.0605], ["S", 0.8367, 0.3107, 0.9969], ["S", 0.8369, 0.3097, 0.1223], ["W", 0.3364, 0.9753, 0.0607], ["S", 0.0028, 0.6424, 0.9978], ["S", 0.0026, 0.6431, 0.1233], ["W", 0.1692, 0.1426, 0.0593], ["S", 0.8375, 0.8096, 0.9963], ["S", 0.8356, 0.8109, 0.1221], ["W", 0.3365, 0.4778, 0.0593], ["S", 0.0042, 0.1443, 0.9962], ["S", 0.0032, 0.1434, 0.1217], ["W", 0.5028, 0.8097, 0.0596], ["S", 0.1697, 0.4775, 0.9969], ["S", 0.1698, 0.4757, 0.1227], ["W", 0.5047, 0.3113, 0.0594], ["S", 0.169, 0.973, 0.9984], ["S", 0.1691, 0.9773, 0.1227], ["W", 0.6695, 0.6434, 0.0592], ["S", 0.337, 0.3106, 0.9968], ["S", 0.3374, 0.3104, 0.1207], ["W", 0.8364, 0.9768, 0.0587], ["S", 0.5025, 0.6432, 0.9964], ["S", 0.5029, 0.6432, 0.1222], ["W", 0.6702, 0.1432, 0.0595], ["S", 0.3354, 0.8092, 0.9975], ["S", 0.3371, 0.8096, 0.1234], ["W", 0.836, 0.4767, 0.0601], ["S", 0.5024, 0.1434, 0.9979], ["S", 0.5036, 0.1444, 0.1225], ["W", 0.0019, 0.8083, 0.0603], ["S", 0.6703, 0.4769, 0.9965], ["S", 0.6691, 0.4776, 0.1225], ["W", 0.0037, 0.3104, 0.0594], ["S", 0.6689, 0.9767, 0.9961], ["S", 0.6707, 0.9771, 0.1218], ["Mg", 0.0099, 0.0163, 0.7618], ["O", 0.5874, 0.4395, 0.3928], ["O", 0.1954, 0.1135, 0.8974], ["Zr", 0.8181, 0.5885, 0.5927], ["Zr", 0.1733, 0.4558, 0.8044], ["O", 0.3472, 0.5275, 0.4559], ["Zr", 0.1616, 0.9299, 0.8523], ["Mg", 0.3156, 0.0824, 0.7345], ["O", 0.7653, 0.3126, 0.3185], ["O", 0.5948, 0.3244, 0.4814], ["Zr", 0.012, 0.5094, 0.4866], ["O", 0.6261, 0.6619, 0.4374], ["Zr", 0.5233, 0.98, 0.647], ["O", 0.7373, 0.1601, 0.4008], ["O", 0.7384, 0.131, 0.5083], ["O", 0.1858, 0.9078, 0.691], ["Zr", 0.2414, 0.5984, 0.5994], ["O", 0.5993, 0.9124, 0.812], ["O", 0.269, 0.43, 0.6279], ["O", 0.1319, 0.6655, 0.5499], ["O", 0.1805, 0.9639, 0.4994], ["O", 0.8801, 0.7578, 0.3776], ["O", 0.2165, 0.373, 0.8655], ["O", 0.6813, 0.6347, 0.6311], ["Zr", 0.7379, 0.8385, 0.377], ["O", 0.886, 0.0707, 0.7972], ["O", 0.8398, 0.4789, 0.5305], ["O", 0.3277, 0.4135, 0.77], ["O", 0.4569, 0.2618, 0.7733], ["O", 0.845, 0.4818, 0.6531], ["O", 0.3042, 0.5871, 0.3549], ["O", 0.0793, 0.7346, 0.8785], ["O", 0.1775, 0.9695, 0.3729], ["O", 0.4652, 0.1045, 0.4242], ["O", 0.9064, 0.7488, 0.4833], ["Mg", 0.8728, 0.1359, 0.4521], ["Zr", 0.9751, 0.9201, 0.5339], ["O", 0.1937, 0.0926, 0.7964], ["O", 0.4345, 0.6238, 0.5666], ["Zr", 0.4758, 0.4681, 0.5965], ["O", 0.0822, 0.3612, 0.7279], ["O", 0.5058, 0.3466, 0.8733], ["O", 0.9351, 0.0718, 0.3779], ["O", 0.3558, 0.8271, 0.6007], ["Zr", 0.622, 0.3299, 0.6788], ["O", 0.0322, 0.3502, 0.4494], ["O", 0.2903, 0.9184, 0.7928], ["Zr", 0.8394, 0.6718, 0.7837], ["Mg", 0.6594, 0.2488, 0.5468], ["O", 0.3457, 0.3123, 0.541], ["Zr", 0.7268, 0.5505, 0.4632], ["Zr", 0.3602, 0.9867, 0.3513], ["O", 0.6901, 0.4818, 0.7429], ["O", 0.6378, 0.166, 0.8255], ["O", 0.691, 0.9462, 0.3152], ["O", 0.3395, 0.6132, 0.2526], ["Zr", 0.2921, 0.8608, 0.5276], ["Zr", 0.2167, 0.7723, 0.7281], ["O", 0.6322, 0.8909, 0.606], ["Zr", 0.2365, 0.3257, 0.6957], ["O", 0.6897, 0.9131, 0.4386], ["Zr", 0.6518, 0.2932, 0.3943], ["Zr", 0.832, 0.1535, 0.3326], ["Mg", 0.311, 0.6845, 0.4245], ["O", 0.4188, 0.8501, 0.7086], ["O", 0.1184, 0.4378, 0.5446], ["O", 0.9634, 0.4114, 0.8042], ["Zr", 0.7103, 0.8147, 0.6686], ["O", 0.0073, 0.1243, 0.5094], ["Zr", 0.9576, 0.4573, 0.7141], ["O", 0.7618, 0.2802, 0.7259], ["O", 0.7709, 0.8762, 0.5288], ["O", 0.6382, 0.5766, 0.5329], ["Zr", 0.4366, 0.5011, 0.387], ["O", 0.2887, 0.3365, 0.3421], ["Zr", 0.577, 0.7362, 0.5052], ["Mg", 0.4838, 0.7609, 0.7619], ["O", 0.9477, 0.8618, 0.8243], ["Mg", 0.5703, 0.9983, 0.4457], ["Zr", 0.4408, 0.7607, 0.3064], ["O", 0.8813, 0.8455, 0.7141], ["O", 0.1452, 0.5956, 0.6707], ["O", 0.703, 0.1603, 0.6127], ["O", 0.6096, 0.3714, 0.5993], ["O", 0.2862, 0.6544, 0.7885], ["O", 0.2594, 0.2332, 0.4417], ["O", 0.2082, 0.3001, 0.2304], ["O", 0.358, 0.9973, 0.8905], ["Zr", 0.383, 0.1817, 0.4894], ["Mg", 0.0389, 0.9345, 0.6577], ["O", 0.4291, 0.8604, 0.383], ["Zr", 0.6343, 0.3457, 0.8182], ["O", 0.4413, 0.0729, 0.5411], ["O", 0.0061, 0.3113, 0.301], ["O", 0.6614, 0.68, 0.799], ["Mg", 0.1521, 0.1413, 0.3757], ["Mg", 0.4693, 0.9771, 0.8357], ["O", 0.6907, 0.988, 0.7028], ["O", 0.5381, 0.6797, 0.7048], ["O", 0.8148, 0.5285, 0.839], ["Mg", 0.7587, 0.8741, 0.8271], ["O", 0.0013, 0.6399, 0.7492], ["O", 0.3691, 0.8917, 0.2853], ["Zr", 0.3202, 0.2756, 0.8381], ["O", 0.4332, 0.8185, 0.4894], ["O", 0.1443, 0.6953, 0.4464], ["O", 0.1399, 0.1236, 0.6959], ["O", 0.5007, 0.1907, 0.3272], ["O", 0.9739, 0.794, 0.5954], ["Mg", 0.5318, 0.5209, 0.7434], ["Zr", 0.1827, 0.332, 0.4936], ["O", 0.5686, 0.6758, 0.3388], ["O", 0.8399, 0.4654, 0.4264], ["Zr", 0.2127, 0.4232, 0.288], ["Zr", 0.7992, 0.0635, 0.5738], ["O", 0.4528, 0.3843, 0.6762], ["Mg", 0.0596, 0.8178, 0.4267], ["Zr", 0.7415, 0.1063, 0.7699], ["O", 0.4795, 0.125, 0.6816], ["O", 0.9318, 0.0052, 0.6105], ["H", 0.8869, 0.7194, 0.3437], ["H", 0.271, 0.3016, 0.2031], ["H", 0.8548, 0.3948, 0.3101], ["H", 0.5417, 0.2194, 0.2922], ["H", 0.3905, 0.0538, 0.9226], ["H", 0.9841, 0.655, 0.8767], ["H", 0.1261, 0.1295, 0.915], ["H", 0.9257, 0.4636, 0.8241]]}, "structure_after_r2scan": {"lattice_angstrom": [[10.97, 0.0, 0.0], [-5.485, 9.5, 0.0], [0.0, 0.0, 24.875]], "sites_fractional": [["W", 0.1885, 0.6258, 0.0685], ["S", 0.8554, 0.2927, 0.0053], ["S", 0.8552, 0.2921, 0.1316], ["W", 0.355, 0.9586, 0.0685], ["S", 0.0216, 0.6253, 0.0056], ["S", 0.0218, 0.6253, 0.1319], ["W", 0.1885, 0.1255, 0.0684], ["S", 0.8555, 0.7922, 0.0052], ["S", 0.8545, 0.7922, 0.1315], ["W", 0.3549, 0.4593, 0.0684], ["S", 0.0219, 0.126, 0.0054], ["S", 0.0218, 0.1256, 0.1314], ["W", 0.5214, 0.7921, 0.0684], ["S", 0.1885, 0.4595, 0.0052], ["S", 0.1882, 0.4594, 0.1315], ["W", 0.5228, 0.2929, 0.0678], ["S", 0.1874, 0.9577, 0.0059], ["S", 0.1886, 0.959, 0.1317], ["W", 0.6882, 0.6256, 0.0682], ["S", 0.3552, 0.2928, 0.0052], ["S", 0.357, 0.2924, 0.1304], ["W", 0.8551, 0.9589, 0.0683], ["S", 0.5214, 0.6256, 0.0051], ["S", 0.5217, 0.6255, 0.1315], ["W", 0.6889, 0.1256, 0.0683], ["S", 0.3548, 0.7922, 0.0052], ["S", 0.3551, 0.7925, 0.1317], ["W", 0.8552, 0.459, 0.0685], ["S", 0.5223, 0.1257, 0.0054], ["S", 0.5222, 0.126, 0.1313], ["W", 0.0215, 0.7917, 0.0687], ["S", 0.6894, 0.4596, 0.0049], ["S", 0.6883, 0.4591, 0.1314], ["W", 0.0222, 0.2929, 0.0684], ["S", 0.6882, 0.9586, 0.0052], ["S", 0.6885, 0.9589, 0.1315], ["Mg", 0.0055, 0.0216, 0.7597], ["O", 0.5836, 0.4476, 0.3892], ["O", 0.1976, 0.1168, 0.8978], ["Zr", 0.8136, 0.5928, 0.5895], ["Zr", 0.1682, 0.4588, 0.8019], ["O", 0.3377, 0.5303, 0.4523], ["Zr", 0.1559, 0.9336, 0.8518], ["Mg", 0.3097, 0.0882, 0.7318], ["O", 0.7614, 0.3194, 0.3158], ["O", 0.5879, 0.3298, 0.4775], ["Zr", 0.0055, 0.5143, 0.484], ["O", 0.6186, 0.6684, 0.4349], ["Zr", 0.5181, 0.9847, 0.6438], ["O", 0.7299, 0.1649, 0.3972], ["O", 0.7304, 0.1345, 0.5051], ["O", 0.1804, 0.9129, 0.69], ["Zr", 0.2367, 0.6036, 0.5971], ["O", 0.5934, 0.917, 0.8085], ["O", 0.264, 0.4354, 0.625], ["O", 0.1255, 0.6701, 0.5475], ["O", 0.1735, 0.9685, 0.4972], ["O", 0.8716, 0.7605, 0.3763], ["O", 0.2098, 0.3727, 0.8625], ["O", 0.6779, 0.6401, 0.6278], ["Zr", 0.7324, 0.8454, 0.3745], ["O", 0.8802, 0.0762, 0.7938], ["O", 0.8332, 0.4788, 0.5283], ["O", 0.3227, 0.4167, 0.7673], ["O", 0.4518, 0.2644, 0.7708], ["O", 0.8394, 0.487, 0.6503], ["O", 0.2985, 0.5923, 0.3508], ["O", 0.0637, 0.7435, 0.883], ["O", 0.171, 0.9745, 0.37], ["O", 0.4581, 0.1093, 0.4209], ["O", 0.9005, 0.7514, 0.482], ["Mg", 0.8657, 0.1412, 0.4489], ["Zr", 0.9697, 0.925, 0.5324], ["O", 0.1881, 0.0952, 0.7953], ["O", 0.4296, 0.6295, 0.5636], ["Zr", 0.4709, 0.4736, 0.5934], ["O", 0.0758, 0.3636, 0.7256], ["O", 0.5032, 0.3525, 0.87], ["O", 0.928, 0.0773, 0.375], ["O", 0.3501, 0.8325, 0.5977], ["Zr", 0.6157, 0.3351, 0.6759], ["O", 0.0246, 0.3543, 0.4472], ["O", 0.2812, 0.9166, 0.7929], ["Zr", 0.8334, 0.6774, 0.7804], ["Mg", 0.6547, 0.2557, 0.5437], ["O", 0.3403, 0.3179, 0.538], ["Zr", 0.7199, 0.5568, 0.4597], ["Zr", 0.3542, 0.9931, 0.3481], ["O", 0.6836, 0.4868, 0.7399], ["O", 0.6324, 0.1698, 0.8229], ["O", 0.6851, 0.9529, 0.3127], ["O", 0.3341, 0.6201, 0.2493], ["Zr", 0.2854, 0.8644, 0.5245], ["Zr", 0.2113, 0.7764, 0.7264], ["O", 0.6265, 0.8968, 0.602], ["Zr", 0.2317, 0.3311, 0.6928], ["O", 0.6839, 0.9193, 0.4361], ["Zr", 0.646, 0.2994, 0.3917], ["Zr", 0.827, 0.1603, 0.3288], ["Mg", 0.304, 0.6889, 0.4209], ["O", 0.4136, 0.8582, 0.7062], ["O", 0.1133, 0.4435, 0.542], ["O", 0.9611, 0.4219, 0.801], ["Zr", 0.7072, 0.8216, 0.6641], ["O", 0.998, 0.13, 0.5089], ["Zr", 0.9522, 0.4624, 0.7115], ["O", 0.7554, 0.2856, 0.7238], ["O", 0.7668, 0.8807, 0.5262], ["O", 0.6315, 0.581, 0.5296], ["Zr", 0.4321, 0.5085, 0.3842], ["O", 0.2826, 0.3429, 0.3408], ["Zr", 0.5724, 0.7438, 0.5032], ["Mg", 0.4792, 0.7661, 0.758], ["O", 0.9424, 0.8664, 0.821], ["Mg", 0.5641, 0.0037, 0.4424], ["Zr", 0.4372, 0.7695, 0.3026], ["O", 0.8749, 0.8507, 0.7113], ["O", 0.1419, 0.6004, 0.6688], ["O", 0.6987, 0.166, 0.6097], ["O", 0.6041, 0.3769, 0.5962], ["O", 0.2805, 0.6568, 0.7846], ["O", 0.2482, 0.2337, 0.4399], ["O", 0.2215, 0.3048, 0.2318], ["O", 0.3542, 0.9982, 0.8904], ["Zr", 0.3757, 0.1862, 0.4866], ["Mg", 0.0337, 0.938, 0.6559], ["O", 0.4215, 0.8649, 0.3793], ["Zr", 0.6311, 0.3502, 0.815], ["O", 0.4349, 0.0773, 0.5375], ["O", 0.0012, 0.3144, 0.2951], ["O", 0.6553, 0.6864, 0.7942], ["Mg", 0.1455, 0.1466, 0.3726], ["Mg", 0.4643, 0.9811, 0.8344], ["O", 0.6856, 0.9925, 0.6991], ["O", 0.532, 0.6859, 0.6997], ["O", 0.8092, 0.5352, 0.8357], ["Mg", 0.7531, 0.8791, 0.8232], ["O", 0.9945, 0.6459, 0.7454], ["O", 0.3684, 0.9025, 0.2817], ["Zr", 0.317, 0.2793, 0.8357], ["O", 0.4271, 0.8232, 0.4861], ["O", 0.1387, 0.7008, 0.444], ["O", 0.1376, 0.1286, 0.6941], ["O", 0.4956, 0.1975, 0.324], ["O", 0.9702, 0.7987, 0.5932], ["Mg", 0.5271, 0.5291, 0.7396], ["Zr", 0.1759, 0.3363, 0.4914], ["O", 0.5628, 0.6836, 0.3362], ["O", 0.8342, 0.4722, 0.4237], ["Zr", 0.2089, 0.4306, 0.2856], ["Zr", 0.7953, 0.0709, 0.5702], ["O", 0.4477, 0.3897, 0.6732], ["Mg", 0.0535, 0.8228, 0.4246], ["Zr", 0.7346, 0.1101, 0.7668], ["O", 0.4744, 0.1303, 0.678], ["O", 0.9232, 0.0065, 0.609], ["H", 0.878, 0.7215, 0.3424], ["H", 0.2927, 0.281, 0.2241], ["H", 0.8457, 0.4032, 0.3047], ["H", 0.5415, 0.224, 0.2895], ["H", 0.3844, 0.0597, 0.9211], ["H", 0.9701, 0.662, 0.8798], ["H", 0.128, 0.1342, 0.9142], ["H", 0.925, 0.4748, 0.8214]]}, "definitions": "The barrier for holes is the channel's valence edge less the insulator's, and that for electrons is the insulator's conduction edge less the channel's. By our own rule, the glass's valence edge passes over one filled level for every 20 anions, which in oxides usually puts it 0.2 to 0.7 eV under the highest, and with nitrogen can put it further. Its conduction edge passes over up to as many empty levels that are spread over fewer than ten atoms.", "run_times": ["r²SCAN and HSE06 on the channel in our DFT code, 2 runs (3 to 12 atoms): 22 to 28 s each on 16 vCPUs (AMD EPYC, Intel Xeon).", "melt, quench and vibrations of the glass with PET-MAD, 6 runs (108 atoms): 1,157 to 1,258 s each on 4 vCPUs (Intel Xeon).", "r²SCAN relaxation of the glass in our DFT code, 6 runs (108 atoms): 94 to 515 s each on 16 vCPUs (AMD EPYC, Intel Xeon).", "levels of the glass in our DFT code, once with HSE06 and twice with dielectric-dependent PBE0, 6 runs (108 atoms): 250 to 481 s each on 16 vCPUs (AMD EPYC).", "melt and quench of the film with PET-MAD, 16 runs (128 atoms): 1,158 to 2,817 s each on 4 vCPUs (AMD EPYC, Intel Xeon).", "relaxation of the sheet on the film with PET-MAD and D3, 16 runs (164 atoms): 491 to 962 s each on 4 vCPUs (AMD EPYC).", "r²SCAN+rVV10 relaxation of the stack in our DFT code, 16 runs (164 atoms): 63 to 122 s each on 16 vCPUs (AMD EPYC)."]}